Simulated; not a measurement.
{"formula": "BaAgRu2O8", "space_group": "C2/m", "property": "magnetic ordering temperature, exchange couplings and magnons", "method": {"name": "r²SCAN linear response, with a classical Monte Carlo", "program": "The DFT code and UppASD 6.0.2"}, "notes": ["These values belong to the calculated collinear order, which may well not be the real one, and another order would have others.", "The spins are turned slightly, with all the electrons free to relax, and the energy is mapped on E = −Σ J e·e over pairs of unit vectors, so a positive J favours parallel spins.", "The Curie–Weiss temperature is much rougher than an ordering temperature, and can have the wrong sign where couplings compete.", "A coupling's neighbours are the number of such pairs that an atom of its first site has, on average.", "An element's sites are numbered as they come in the structure.", "The remaining notes are on the crystal's structure and ground state.", "Without a U, r²SCAN can turn an insulating oxide or halide with moments into a metal.", "r²SCAN can give a metal moments that are too large, or that the real one lacks, and can choose the wrong order."], "caution": "Some of these results are doubtful; see the notes after them.", "structure": {"cell": {"a": 8.327, "b": 6.044, "c": 8.076, "beta": 95.94}, "sites": [["Ag", "2a", 0, 0, 0], ["Ba", "2c", 0, 0, 0.5], ["Ru", "4i", 0.3987, 0, 0.2266], ["O", "4i", 0.2656, 0, 0.0459], ["O", "4i", 0.3106, 0, 0.4162], ["O", "8j", -0.0123, 0.2545, 0.7739]], "relaxed_in": "r²SCAN", "starting_structure": "a calculated one from the Alexandria database"}, "values": {"curie_temperature_K": 79, "mean_field_temperature_K": 105, "curie_weiss_temperature_K": 105, "model_keeps_the_order": true, "magnon_bandwidth_meV": 55, "spin_wave_stiffness_meV_Å2": 138, "exchange_stiffness_pJ_per_m": 0.82, "mean_spins_with_what_they_induce_μB": {"Ru": 1.5}, "chief_couplings": [{"pair": "Ru–Ru", "distance_Å": 4.19, "neighbours": 1, "J_meV": 2.67}, {"pair": "Ru–Ru", "distance_Å": 4.56, "neighbours": 1, "J_meV": 1.01}, {"pair": "Ru–Ru", "distance_Å": 5.14, "neighbours": 4, "J_meV": 1.72}, {"pair": "Ru–Ru", "distance_Å": 5.18, "neighbours": 2, "J_meV": 3.32}, {"pair": "Ru–Ru", "distance_Å": 7.24, "neighbours": 1, "J_meV": 3.19}, {"pair": "Ru–Ru", "distance_Å": 7.35, "neighbours": 2, "J_meV": 3.43}]}, "ground_state": {"method": "r²SCAN", "program": "dft", "energy_above_hull_meV_per_atom": 92, "magnetic_order": "ferromagnetic", "kind_of_order_is_decided_in_this_method": false}, "notes_on_the_results": {"notes": ["An oxide or a halide without a gap is often a false metal, whose couplings can be far from the real crystal's.", "In this calculation it is a metal. The moments on O1 (0.19 μB), O2 (0.19 μB) and O3 (0.13 μB) count as induced, and not as spins. Induced moments are by Hirshfeld's partitioning.", "All of one atom's couplings add up to: Ru +27.2 meV. The model fades them out between 12 and 24 Å, and each sum is of the faded ones, though the chief couplings are given whole.", "In the model this order is stable against every small turn, so no spiral, canting or other order lies lower.", "The magnons are from linear spin-wave theory without anisotropy. Their stiffness is the geometric mean of three principal values that run from 100 to 220 meV Å². The higher magnons would be broadened by the electrons' spin flips.", "The response is on a k-mesh of 500 points, with a smearing of 0.1 eV.", "A metal's distant couplings converge slowly. In our test on 142 metals of up to 16 atoms, by the force theorem, a k-mesh 1.5 times as fine, with the couplings faded out by 36 Å, changed the mean-field temperature by a median 1%. It changed those stiffnesses and magnon speeds that we would give as values by a median 3%, and one in ten by over 14%, and it reversed the order's stability against small turns in 9 of the metals.", "The remaining notes are on the crystal's structure and ground state.", "The magnetic order is undecided, since the lowest states are too close to rank with confidence.", "The ground state leaves out spin–orbit coupling, which is strong on Ru, and can change or remove the moments, and with them the order and any gap."]}, "run_times": {"this_property": ["r²SCAN single point (12 atoms, 96 k-points, spin-polarised, light settings): 14 s on 4 vCPUs (AMD EPYC).", "r²SCAN single point with exchange couplings (12 atoms, 500 k-points, spin-polarised): 5.9 min on 16 vCPUs (Intel Xeon).", "UppASD, classical Heisenberg Monte Carlo temperature scan with the model's ground state and spin waves (2 spins and 562 couplings per cell, supercells of some thousands of spins): 3.0 min on 2 vCPUs (AMD EPYC).", "Together these used 1.7 vCPU-hours."]}}